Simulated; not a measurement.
{"formula": "Ni3Pt", "space_group": "C2/m", "property": "orbital make-up of the electronic states", "method": {"name": "r²SCAN, with Löwdin's projections of the states", "program": "our DFT code", "known_error": "In our tests on 61 crystals, our DFT code and VASP agreed within 0.05 eV on a centre and 1 point on a share nine times in ten, but another choice of orbitals often changes a share by 10 to 60% of itself, and typically moves a centre by 0.1 eV, or by 0.3 for an early metal's d and 0.7 for a metal's p."}, "notes": ["Our DFT code projects the states on free atoms' orbitals, made orthogonal by Löwdin's method, and our own script averages over energy, so counts and shares are approximate.", "A shell's centre is the mean energy of the middle 80% of its filled states, over all its element's atoms, and its marks are the means around their 10% and 90% points. Its count includes its share of the bonds, so a formally empty shell has one too.", "Energies are from the Fermi level, and states are counted down to −12 eV. A shell may have gaps between its marks, so its centre is a mean and needn't be a level. Weight in a distant band can pull a mark far out, and the centre too.", "Densities of states are of both spins, and are converged to about 5%, except beside narrow peaks and in dips. Those at the Fermi level are averaged over about 0.1 eV, so beside a steep edge they take in its tail.", "The rest of the states lies in shells that aren't named, such as most elements' outer s, or in no orbital, as between the atoms. Most metals' empty p shells aren't projected on, so their neighbours' counts and shares take in part of that weight.", "These states are calculated without spin–orbit coupling, which would split Pt 5d.", "The remaining notes are on the crystal's structure and ground state.", "r²SCAN can give a metal moments that are too large, or that the real one lacks, and can choose the wrong order."], "structure": {"cell": {"a": 8.464, "b": 2.628, "c": 4.399, "beta": 100.93}, "sites": [["Ni", "2a", 0, 0, 0], ["Ni", "4i", 0.2524, 0, 0.7619], ["Pt", "2d", 0, 0.5, 0.5]], "relaxed_in": "r²SCAN", "starting_structure": "a calculated one from the Alexandria database"}, "values": {"filled_shells": {"Ni 3d": {"electrons_per_atom": 8.8, "centre_eV": -2.19, "lower_mark_eV": -4.3, "upper_mark_eV": -0.7}, "Pt 5d": {"electrons_per_atom": 9.0, "centre_eV": -4.03, "lower_mark_eV": -6.1, "upper_mark_eV": -1.1}}, "states_at_the_fermi_level_per_eV_per_atom": 0.75, "mean_states_per_eV_per_atom_in_ranges_from_the_fermi_level": {"−1.5 to 0 eV": 1.73, "−0.3 to 0 eV": 0.94, "0 to 0.3 eV": 0.77, "0 to 1.5 eV": 0.65}, "shares_at_the_fermi_level_percent": {"Ni 3d": 75, "Pt 5d": 14, "the rest": 11}, "states_at_the_fermi_level_per_eV_per_atom_of_its_element": {"Ni 3d": 0.74, "Pt 5d": 0.42}}, "ground_state": {"method": "r²SCAN", "program": "our DFT code", "energy_above_hull_meV_per_atom": 24, "magnetic_order": "ferromagnetic"}, "notes_on_the_results": {"notes": ["Within 1.5 eV of the Fermi level the density of states, per eV and atom and averaged over about 0.1 eV, is highest (2.75) at −1.05 eV. Within 1.5 eV of the Fermi level it is lowest (0.28) at the upper end of that range.", "The remaining notes are on the crystal's structure and ground state.", "The crystal lies 24 meV per atom above another structure of this formula, one from the Materials Project in space group Pm-3m."]}, "run_times": {"this_property": ["Our DFT code, r²SCAN single point with density of states (4 atoms, 1,568 k-points, 10,140-point k-mesh for the density of states, spin-polarised): 1.8 min on 16 vCPUs (AMD EPYC)."]}}